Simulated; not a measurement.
{"formula": "BaIrAl4", "space_group": "Pmma", "property": "electric field gradients and quadrupole couplings", "method": {"name": "r²SCAN", "program": "dft", "known_error": "These runs use's own PAW data, which differ from the ground state's."}, "notes": ["The gradients are for atoms at rest. Vzz is the tensor's principal value of largest size. A coupling is the size of eQVzz/h, for the isotope's tabulated quadrupole moment Q (Stone, IAEA, INDC(NDS)-0833, 2021). A site's number counts its element's sites in the structure's order.", "Spin–orbit coupling is left out, which can move the gradients at and beside Ir. In our tests it moved some heavy elements' by next to nothing, and Bi's in Bi₂Se₃ by over half."], "caution": "Some of these results are doubtful; see the notes after them.", "structure": {"cell": {"a": 7.97, "b": 4.158, "c": 7.836}, "sites": [["Ba", "2e", 0.25, 0, 0.4027], ["Ir", "2e", 0.25, 0, 0.8353], ["Al", "2a", 0, 0, 0], ["Al", "2f", 0.25, 0.5, 0.0551], ["Al", "4j", 0.073, 0.5, 0.7508]], "relaxed_in": "r²SCAN", "starting_structure": "a calculated one, made by putting other elements into a structure from the Materials Project or the Crystallography Open Database and relaxing it with the learned potential PET-OMat"}, "values": {"sites": {"Ba": {"Vzz_1e21_V_per_m2": -7.86, "asymmetry": 0.64, "isotope": "137Ba", "quadrupole_coupling_size_MHz": 44.8, "highest_NQR_line_MHz": 23.9}, "Ir": {"Vzz_1e21_V_per_m2": 11.0, "asymmetry": 0.79, "Vzz_axis": "along c", "isotope": "191Ir", "quadrupole_coupling_size_MHz": 217, "highest_NQR_line_MHz": 119}, "Al1": {"Vzz_1e21_V_per_m2": -7.05, "asymmetry": 0.24, "isotope": "27Al", "quadrupole_coupling_size_MHz": 25.0, "highest_NQR_line_MHz": 7.41}, "Al2": {"Vzz_1e21_V_per_m2": -0.73, "asymmetry": 0.92, "isotope": "27Al", "quadrupole_coupling_size_MHz": 2.6, "highest_NQR_line_MHz": 0.695}, "Al3": {"Vzz_1e21_V_per_m2": 2.8, "asymmetry": 0.77, "isotope": "27Al", "quadrupole_coupling_size_MHz": 9.92, "highest_NQR_line_MHz": 2.72}}}, "ground_state": {"method": "r²SCAN", "program": "dft", "energy_above_hull_meV_per_atom": 8, "magnetic_order": "none"}, "notes_on_the_results": {"notes": ["By Löwdin's projections in the DFT code, Ir's d orbitals hold 8.21 electrons, and dxy + dx²−y² − (dxz + dyz)/2 − dz² is −0.05, with z along the axis of Vzz. These counts move charge from anions to cations, so they compare only between sites with like neighbours, and to about 0.03 electron. A positive imbalance makes Vzz more positive, but uneven p orbitals, which aren't counted, often outweigh it.", "The gradient at Ir is less sure than the known error says.", "At Ba, Al1, Al2 and Al3, a coarser mesh of k-points may change the gradient by up to a quarter, or by 0.04 × 10²¹ V/m² where it is small.", "Where the asymmetry is near 1, Vzz's sign and axis say little."]}, "run_times": {"this_property": ["r²SCAN single point with electric field gradients (12 atoms, 728 k-points): 74 s on 4 vCPUs (Intel Xeon).", "r²SCAN single point with electric field gradients on a coarser k-mesh as a check (12 atoms, 350 k-points): 21 s on 4 vCPUs (Intel Xeon).", "r²SCAN single point (12 atoms, 350 k-points): 9 s on 16 vCPUs (AMD EPYC).", "Together these used 8.7 vCPU-minutes."]}}